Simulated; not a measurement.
{"formula": "Sr2AuAl3", "space_group": "Fmmm", "property": "Bader charges", "method": {"name": "r²SCAN, with Bader's analysis of the density", "program": "our DFT code", "known_error": "In our tests on over 100 crystals, our DFT code's and VASP's mean charges of an element differed by 0.01 e in the median, and by about 0.3 e at most, in perchlorates, where our DFT code's match a calculation with all the electrons."}, "notes": ["A Bader charge is not an oxidation state: in a salt it's usually smaller, and in an alloy it also counts how the atoms share the space.", "Our own script averages the atoms' charges, and gives any maximum of the density on a bond between two like atoms of a non-metal or metalloid to those atoms.", "Electrons between the atoms, as in an electride, count as an atom's unless the density has a maximum there.", "The values leave out spin–orbit coupling."], "values": {"mean_charges_e": {"Sr": 1.37, "Au": -2.22, "Al": -0.17}, "mean_basin_volumes_Å3": {"Sr": 20.3, "Au": 39.9, "Al": 26.6}}, "structure": {"cell": {"a": 8.872, "b": 9.139, "c": 15.811}, "sites": [["Sr", "8f", 0.25, 0.25, 0.25], ["Sr", "8g", 0.2414, 0, 0], ["Au", "8i", 0, 0, 0.1666], ["Al", "8i", 0, 0, 0.3313], ["Al", "16m", 0, 0.2493, 0.0847]], "relaxed_in": "r²SCAN", "starting_structure": "a calculated one from the Alexandria database"}, "ground_state": {"method": "r²SCAN", "program": "our DFT code", "energy_above_hull_meV_per_atom": 64, "magnetic_order": "none"}, "run_times": {"this_property": ["Our DFT code, r²SCAN single point with Bader charges (12 atoms, 288 k-points): 11 s on 16 vCPUs (AMD EPYC)."]}}